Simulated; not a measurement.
{"material": "amorphous Zn₅₃Hf₁₇Sn₁₆In₁₄ oxide", "family": "amorphous oxide semiconductors", "design": {"base": "Zn", "second": "In", "second_percent": 14, "third": "Hf", "third_percent": 17, "fourth": "Sn", "fourth_percent": 16}, "nominal_atomic_percent": {"Hf": 7.08, "In": 5.83, "O": 58.33, "Sn": 6.67, "Zn": 22.08}, "method": "One cell of this glass, which learned potentials quenched from the melt and DFT then relaxed. One cell's values scatter about the glass's. Springs kept the hot anions from pairing. So fast a quench leaves more disorder than a real glass has, and the composition may really crystallise or unmix. VASP then calculated the cells in r²SCAN+rVV10 at one k-point, without spin. A cell counts as relaxed if no force is over 0.15 eV/Å. A learned potential proposes how the ions follow a strain or a field, and directions in which it slides are pinned. That can leave one cell's modulus a fifth too high. The moduli are Voigt's averages, an upper bound. Neighbours are counted within 1.32 times the cation's usual distance to its three nearest anions, and their means are over the cations. The mean bond length averages each kind of bond's median. The formation energy is from the elements' crystals and molecules, whose runs had their own cutoff and k-meshes, with no correction. The electrons' responses are plain r²SCAN's. ε∞ is from our DFT code, by perturbation theory on a 3×3×3 mesh, with the cells as VASP had relaxed them. The ions' part of κ is VASP's, with Born charges from a finite field at one k-point. The spectrum is VASP's, of independent electrons on a 3×3×3 mesh, with the empty bands raised by HSE06's shift. Tauc's line is fitted where α is 30,000 to 200,000 per cm, and no gap is given where it ends well below the cells' lowest transitions. The index is at 633 nm, from our DFT code's ε∞, with that spectrum's dispersion.", "check_against_measurements": {"summary": "Against measurements on dense films and bulk glasses of oxides and oxynitrides, this method's mean error, and its root-mean-square error in a change, were: density 1% low and 5% (45 cases); Young's modulus 18% low and 21% (29 cases); index 1% high and 3% (34 cases); dielectric constant κ 3% low and 37% (76 cases); Tauc gap 13% low and 23% (31 cases, and 1 with no value). Over amorphous materials of all sorts, they were 1% high and 2% for 50 bond lengths, and 1% high and 13% for 53 coordination numbers. No formation energy or thermal conductivity was compared. Those cases had ε∞ from VASP's finite field at one k-point, so the index and κ with our DFT code's ε∞ haven't been compared with measurements.", "properties": {"density": {"bar": "met", "least_change_taken_as_resolved": "12%"}, "Young's modulus": {"bar": "missed, with an error in a change of 21% (23% among films), against a bar of 11% and 64% for predicting no change", "least_change_taken_as_resolved": "26%"}, "refractive index": {"bar": "missed, with an error in a change of 4.1% among films, against a bar of 3.5% and 19% for predicting no change", "least_change_taken_as_resolved": "7%"}, "dielectric constant κ": {"bar": "missed, with an error in a change of 37% (45% among films), against a bar of 15% and 90% for predicting no change", "least_change_taken_as_resolved": "57%"}, "mean bond length": {"bar": "missed, with an error in a change of 2.7% among films, against a bar of 2% and 22% for predicting no change", "least_change_taken_as_resolved": "4%"}, "mean coordination number": {"bar": "missed, with an error in a change of 13% (15% among films), against a bar of 10% and 69% for predicting no change", "least_change_taken_as_resolved": "17%"}}}, "atoms_in_the_cell": {"Hf": 7, "In": 6, "O": 59, "Sn": 7, "Zn": 22}, "density_g_per_cm3": 6.792, "youngs_modulus_gpa": 103.535, "mean_coordination": 5.024, "mean_bond_length_angstrom": 2.05, "formation_energy_ev_per_atom": -2.067, "static_dielectric_constant": 16.792, "refractive_index": 2.1, "bulk_modulus_gpa": 102.905, "shear_modulus_gpa": 38.855, "electronic_dielectric_constant": 4.227, "hse06_gap_between_levels_at_gamma_ev": 2.757, "failures": [], "structure_from_the_learned_potential": {"cubic_cell_side_angstrom": 10.858, "positions_angstrom": {"Hf": [[6.062, 9.699, 5.178], [4.761, 7.586, 0.74], [9.824, 9.675, 9.09], [4.501, 3.699, 1.265], [6.393, 7.731, 8.342], [6.532, 0.02, 8.259], [1.88, 7.743, 3.168]], "In": [[7.401, 9.757, 0.421], [1.468, 4.31, 7.579], [7.281, 4.169, 3.832], [1.07, 1.832, 4.414], [10.335, 7.138, 0.444], [2.619, 5.981, 9.935]], "O": [[4.99, 4.426, 3.045], [2.535, 9.846, 2.737], [6.194, 2.427, 4.604], [10.824, 2.609, 0.519], [9.957, 6.104, 5.93], [2.997, 2.559, 3.893], [2.642, 3.2, 0.861], [3.156, 7.927, 10.463], [1.868, 2.216, 8.485], [8.048, 6.758, 7.595], [6.224, 7.139, 10.242], [1.13, 3.957, 5.554], [1.36, 8.597, 4.907], [7.219, 0.743, 10.096], [8.858, 5.595, 3.294], [4.2, 8.82, 5.724], [9.123, 8.568, 4.3], [6.427, 6.473, 2.065], [7.824, 10.825, 2.092], [1.945, 6.5, 7.726], [5.309, 0.361, 6.538], [7.06, 9.175, 6.814], [8.981, 5.681, 10.734], [0.248, 8.254, 9.644], [7.91, 2.677, 2.536], [5.065, 6.562, 7.502], [4.074, 5.585, 0.579], [0.087, 3.38, 3.189], [6.377, 8.044, 4.058], [6.183, 3.919, 0.065], [10.527, 0.623, 8.73], [5.174, 9.39, 8.665], [2.168, 0.119, 0.276], [2.682, 0.637, 5.767], [3.414, 6.135, 4.872], [0.83, 5.449, 0.071], [8.779, 3.649, 5.444], [6.38, 5.5, 5.139], [10.695, 0.571, 2.98], [1.051, 5.861, 3.182], [10.804, 0.869, 5.893], [5.357, 9.489, 1.009], [8.809, 2.818, 9.745], [4.113, 3.387, 6.372], [0.613, 8.276, 1.757], [2.038, 9.748, 8.015], [7.946, 1.296, 7.489], [4.958, 0.141, 3.901], [10.262, 4.06, 8.044], [10.175, 9.004, 7.113], [7.591, 0.192, 4.623], [3.202, 4.46, 8.732], [5.034, 1.661, 1.617], [7.018, 4.096, 7.884], [9.847, 10.31, 0.19], [8.559, 8.136, 1.272], [5.302, 1.748, 8.78], [3.839, 7.44, 2.607], [7.841, 9.273, 9.222]], "Sn": [[8.69, 4.948, 7.071], [8.039, 7.419, 3.014], [6.515, 1.199, 2.9], [5.104, 6.359, 3.772], [4.351, 1.716, 5.221], [10.543, 4.969, 4.388], [6.873, 2.748, 9.488]], "Zn": [[2.97, 4.294, 4.755], [0.032, 9.845, 5.478], [3.757, 2.679, 8.303], [3.816, 9.928, 7.347], [1.708, 1.937, 10.512], [2.159, 9.466, 9.951], [1.296, 0.674, 7.432], [2.956, 9.927, 4.602], [8.844, 7.905, 6.172], [7.154, 5.645, 0.287], [9.753, 2.197, 2.189], [9.118, 10.391, 3.498], [0.756, 10.288, 1.581], [0.92, 8.044, 7.615], [5.46, 4.783, 6.805], [7.873, 1.82, 5.674], [10.105, 4.208, 10.285], [3.46, 7.08, 6.569], [9.659, 2.132, 7.934], [9.543, 1.26, 10.613], [3.863, 10.793, 1.567], [1.167, 4.207, 1.641]]}}, "structure_relaxed_by_dft": {"cubic_cell_side_angstrom": 10.799, "positions_angstrom": {"Hf": [[6.009, 9.659, 5.152], [4.74, 7.541, 0.751], [9.807, 9.6, 9.065], [4.46, 3.671, 1.28], [6.375, 7.684, 8.324], [6.52, 0.034, 8.218], [1.872, 7.702, 3.217]], "In": [[7.347, 9.688, 0.416], [1.529, 4.274, 7.503], [7.212, 4.161, 3.814], [1.05, 1.841, 4.394], [10.298, 7.073, 0.451], [2.613, 5.945, 9.871]], "O": [[4.919, 4.415, 3.082], [2.487, 9.782, 2.762], [6.158, 2.417, 4.585], [10.758, 2.563, 0.524], [9.903, 6.092, 5.894], [2.977, 2.541, 3.808], [2.628, 3.162, 0.815], [3.165, 7.884, 10.387], [1.875, 2.221, 8.439], [8.032, 6.721, 7.603], [6.225, 7.105, 10.223], [1.136, 3.923, 5.497], [1.301, 8.566, 4.962], [7.231, 0.748, 10.048], [8.81, 5.558, 3.266], [4.165, 8.777, 5.699], [9.09, 8.515, 4.276], [6.389, 6.418, 2.072], [7.815, 0.013, 2.035], [1.914, 6.448, 7.669], [5.244, 0.37, 6.516], [7.017, 9.126, 6.781], [8.943, 5.635, 10.667], [0.29, 8.174, 9.59], [7.838, 2.689, 2.496], [5.033, 6.537, 7.481], [4.039, 5.555, 0.611], [0.055, 3.349, 3.162], [6.341, 8.021, 4.033], [6.137, 3.891, 0.081], [10.51, 0.611, 8.709], [5.173, 9.346, 8.665], [2.17, 0.089, 0.276], [2.594, 0.686, 5.714], [3.342, 6.152, 4.827], [0.836, 5.387, 0.052], [8.736, 3.642, 5.401], [6.347, 5.504, 5.14], [10.647, 0.553, 3.015], [1.058, 5.811, 3.167], [10.669, 0.974, 5.921], [5.33, 9.446, 1.049], [8.795, 2.82, 9.624], [4.044, 3.386, 6.324], [0.621, 8.193, 1.773], [2.019, 9.671, 7.947], [7.924, 1.274, 7.426], [4.903, 0.151, 3.879], [10.259, 4.025, 7.962], [10.091, 8.991, 7.075], [7.54, 0.177, 4.573], [3.272, 4.459, 8.662], [4.994, 1.646, 1.592], [6.974, 4.071, 7.833], [9.852, 10.246, 0.216], [8.526, 8.103, 1.272], [5.301, 1.726, 8.752], [3.814, 7.428, 2.606], [7.822, 9.217, 9.175]], "Sn": [[8.664, 4.916, 7.053], [7.999, 7.373, 3.001], [6.472, 1.193, 2.87], [5.068, 6.353, 3.782], [4.303, 1.732, 5.182], [10.475, 4.93, 4.366], [6.865, 2.749, 9.444]], "Zn": [[2.94, 4.303, 4.613], [10.766, 9.882, 5.456], [3.767, 2.654, 8.294], [3.814, 9.848, 7.368], [1.675, 1.884, 10.445], [2.086, 9.37, 9.899], [1.323, 0.666, 7.404], [2.896, 9.889, 4.623], [8.771, 7.875, 6.15], [7.132, 5.588, 0.327], [9.667, 2.161, 2.165], [9.059, 10.305, 3.436], [0.729, 10.219, 1.569], [0.9, 7.986, 7.437], [5.398, 4.75, 6.801], [7.843, 1.81, 5.62], [10.09, 4.174, 10.183], [3.431, 7.051, 6.551], [9.701, 2.066, 7.738], [9.476, 1.248, 10.504], [3.814, 10.732, 1.571], [1.145, 4.147, 1.623]]}}, "run_times": ["r²SCAN response to a field in our DFT code, 4 runs (98 to 103 atoms): 32 to 42 s each on one H100."]}